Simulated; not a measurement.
{"formula": "RbBr·H2O", "space_group": "Pmma", "property": "relaxed structure and formation energy", "method": {"name": "r²SCAN+rVV10", "program": "dft", "known_error": "On layered crystals in our tests, it missed measured formation enthalpies by 0.08 eV per atom and volumes by 1.9% on average. Its competing phases and elements may have used any of our builds. Put on one zero, their energies agreed within 0.13 meV per atom in nine of ten, but about one magnetic run in fifty ended in another state."}, "notes": ["The hull is built from a list of measured and predicted phases of these elements, in the same method. Most of those were relaxed by a learned potential and then loosely by DFT, which in a few left the potential's cell as it was.", "The formation energy leaves out zero-point energy, which matters with so much hydrogen.", "The formation energy is relative to bcc Rb, O₂ molecules, H₂ molecules and solid Br₂.", "Our list of phases has no other structure of this formula, so none was compared.", "The gap in r²SCAN+rVV10 is typically 20 to 30% too narrow, by our tests."], "values": {"formation_energy_eV_per_atom": -1.399, "energy_above_hull_meV_per_atom": 35, "cohesive_energy_eV_per_atom": 3.37, "band_gap_eV": 4.82, "gap_is_direct": true, "least_direct_gap_eV": 4.82, "density_g_per_cm3": 2.72, "volume_Å3_per_atom": 22.43, "magnetic_order": "none", "dimensions_of_bonding": 2, "is_polar": false, "nearest_neighbours_Å": {"O–H": 0.98, "H–Br": 2.35, "Rb–O": 2.89}, "neighbours": {"Rb": "2 O at 2.89 Å (180° apart) and 4 Br at 3.44 Å [RbO₂Br₄ octahedron, angles 77 to 103°]", "O": "2 H at 0.98 Å (104° apart) and 2 Rb at 2.89 Å (Rb–O–Rb 96°)", "H": "1 O at 0.98 Å, facing 1 Br at 2.35 Å (O–H···Br 172°)", "Br": "2 H at 2.35 Å (bonded to other atoms) and 4 Rb at 3.44 Å"}, "lowest_mixture_of_other_formulas": [{"formula": "H2O", "space_group": "R-3", "share_of_atoms": 0.6, "formation_energy_eV_per_atom": -1.067, "structure_is_from": "the Materials Project"}, {"formula": "RbBr", "space_group": "Pm-3m", "share_of_atoms": 0.4, "formation_energy_eV_per_atom": -1.985, "structure_is_from": "the Materials Project"}], "energy_above_that_mixture_meV_per_atom": 35}, "structure": {"cell": {"a": 8.595, "b": 4.774, "c": 5.466}, "sites": [["Rb", "2a", 0, 0, 0], ["O", "2e", 0.25, 0, 0.354], ["H", "4k", 0.25, 0.1609, 0.464], ["Br", "2f", 0.25, 0.5, 0.7754]], "relaxed_in": "r²SCAN+rVV10", "before_relaxation": {"source": "a calculated one, made by putting other elements into a structure from the Materials Project or the Crystallography Open Database and relaxing it with the learned potential PET-OMat", "space_group": "Pmma", "cell": {"a": 8.734, "b": 4.765, "c": 5.821}, "sites": [["Rb", "2a", 0, 0, 0], ["O", "2e", 0.25, 0, 0.3443], ["H", "4k", 0.25, 0.1624, 0.4498], ["Br", "2f", 0.25, 0.5, 0.7518]]}}, "notes_on_the_results": {"notes": ["DFT reaches this structure both by itself and after a learned potential has taken the relaxation's first steps. No distortion of lower symmetry was looked for, except any that an order of spins or orbitals brings, so the crystal may be unstable against one.", "The strongest bonds, judged by their lengths, form layers, and the shortest contact between those is H–Br at 2.35 Å. Between atoms other than H it is O–Br at 3.32 Å.", "The RbBr in the mixture lies 3 meV per atom below its usual form, which is in space group Fm-3m (COD 9009737).", "No moments survive from a start with parallel spins.", "The band gap is direct, at Γ."]}, "run_times": {"relaxation_and_ground_state": ["r²SCAN+rVV10 single point, 2 runs (10 atoms, 36 k-points, spin-polarised): 14 to 15 s each on 4 vCPUs (Intel Xeon).", "r²SCAN+rVV10 relaxation, 3 runs (10 atoms): from 10 s (24 k-points, 2 steps) to 16 s (36 k-points, 9 steps) on 4 vCPUs (Intel Xeon), summing to 37 s.", "r²SCAN+rVV10 relaxation (10 atoms, 180 k-points, 2 steps): 14 s on 16 vCPUs (Intel Xeon).", "r²SCAN+rVV10 single point with band energies (10 atoms, 48 k-points, bands at 72 k-points): 10 s on 16 vCPUs (Intel Xeon).", "r²SCAN+rVV10 single point with band energies (10 atoms, 48 k-points, bands at 4 k-points): 12 s on 4 vCPUs (Intel Xeon).", "Together these used 12 vCPU-minutes."]}}